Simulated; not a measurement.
{"formula": "La2RhIr4B4", "space_group": "Fmmm", "property": "orbital make-up of the electronic states", "method": {"name": "r²SCAN, with Löwdin's projections of the states", "program": "our DFT code", "known_error": "In our tests on 61 crystals, our DFT code and VASP agreed within 0.05 eV on a centre and 1 point on a share nine times in ten, but another choice of orbitals often changes a share by 10 to 60% of itself, and typically moves a centre by 0.1 eV, or by 0.3 for an early metal's d and 0.7 for a metal's p."}, "notes": ["Our DFT code projects the states on free atoms' orbitals, made orthogonal by Löwdin's method, and our own script averages over energy, so counts and shares are approximate.", "A shell's centre is the mean energy of the middle 80% of its filled states, over all its element's atoms, and its marks are the means around their 10% and 90% points. Its count includes its share of the bonds, so a formally empty shell has one too.", "Energies are from the Fermi level, and states are counted down to −12 eV, or −17 for La 5d and B 2p. A shell may have gaps between its marks, so its centre is a mean and needn't be a level. Weight in a distant band can pull a mark far out, and the centre too.", "Densities of states are of both spins, and are converged to about 5%, except beside narrow peaks and in dips. Those at the Fermi level are averaged over about 0.1 eV, so beside a steep edge they take in its tail.", "The rest of the states lies in shells that aren't named, such as most elements' outer s, or in no orbital, as between the atoms. Most metals' empty p shells aren't projected on, so their neighbours' counts and shares take in part of that weight.", "The d shell of La is wide enough to take in part of the neighbours' states, so its weight in the filled states and at the Fermi level can be too high.", "The f shell of La is empty in the free atom, so its count is mixed in from other states, and its weight in the filled states and at the Fermi level depends much on the projection.", "These states are calculated without spin–orbit coupling, which would split Ir 5d."], "structure": {"cell": {"a": 5.555, "b": 10.099, "c": 11.346}, "sites": [["La", "8i", 0, 0, 0.3588], ["Rh", "4a", 0, 0, 0], ["Ir", "8e", 0.25, 0.25, 0], ["Ir", "8f", 0.25, 0.25, 0.25], ["B", "16m", 0, 0.1621, 0.1299]], "relaxed_in": "r²SCAN", "starting_structure": "a calculated one from the Open Quantum Materials Database"}, "values": {"filled_shells": {"La 5d": {"electrons_per_atom": 2.1, "centre_eV": -3.48, "lower_mark_eV": -8.0, "upper_mark_eV": -0.7}, "La 4f": {"electrons_per_atom": 0.2, "centre_eV": -2.55, "lower_mark_eV": -5.8, "upper_mark_eV": -0.5}, "Rh 4d": {"electrons_per_atom": 8.1, "centre_eV": -3.45, "lower_mark_eV": -6.1, "upper_mark_eV": -1.9}, "Ir 5d": {"electrons_per_atom": 7.8, "centre_eV": -4.12, "lower_mark_eV": -7.4, "upper_mark_eV": -1.8}, "B 2p": {"electrons_per_atom": 2.5, "centre_eV": -4.7, "lower_mark_eV": -7.5, "upper_mark_eV": -1.4}}, "states_at_the_fermi_level_per_eV_per_atom": 0.28, "mean_states_per_eV_per_atom_in_ranges_from_the_fermi_level": {"−1.5 to 0 eV": 0.29, "−0.3 to 0 eV": 0.21, "0 to 0.3 eV": 0.32, "0 to 1.5 eV": 0.54}, "shares_at_the_fermi_level_percent": {"La 5d": 32, "Ir 5d": 24, "B 2p": 16, "Rh 4d": 14, "La 4f": 6, "the rest": 9}, "states_at_the_fermi_level_per_eV_per_atom_of_its_element": {"La 5d": 0.49, "La 4f": 0.087, "Rh 4d": 0.44, "Ir 5d": 0.19, "B 2p": 0.12}}, "ground_state": {"method": "r²SCAN", "program": "our DFT code", "energy_above_hull_meV_per_atom": 18, "magnetic_order": "none"}, "notes_on_the_results": {"notes": ["Within 1.5 eV of the Fermi level the density of states, per eV and atom and averaged over about 0.1 eV, is highest (0.77) at +1.35 eV. Within 1.5 eV of the Fermi level it is lowest (0.097) at −0.60 eV."]}, "run_times": {"this_property": ["Our DFT code, r²SCAN single point with density of states (11 atoms, 8×8×8 k-mesh, 15×15×15 k-mesh for the density of states): 42 s on 16 vCPUs (AMD EPYC)."]}}